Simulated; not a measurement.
{"fragment": "(CH3)3CNH2", "formula": "C4H11N", "covered_by": "(Cp)*, 3 in the cell, or 1.9 a nm²", "abbreviations": {"Cp": "cyclopentadienyl, C5H5"}, "face": "Ru(0001)", "about": "Part of a network of reactions for the thermal atomic layer deposition of Ru on itself. The slab was cut from the crystal at rev-vdW-DF2's lattice (a = 2.711, c = 4.276 Å), and is 6.4 Å thick, with its lowest 50% of atoms held. In rev-vdW-DF2's tests of this slab with Cl, CO and an adatom, a finer k-mesh than the energies' moved an energy of adsorption by up to 0.01 eV (0.5%), a wider cell (where the site was the same) by 0.01 eV (0.6%), and more held layers by 0.07 eV (3.3%), where the percentages are of those energies' mean size.", "method": "Plane-wave PAW DFT in our DFT code. rev-vdW-DF2 made the structures and vibrations, from starts that learned potentials proposed, and r²SCAN+rVV10, optB88-vdW and RPBE are single points on those structures. optB88-vdW is close kin to rev-vdW-DF2, so their agreement shows little. RPBE has no dispersion, so it binds large fragments too weakly, to the slab and to each other. A star marks what is adsorbed. Energies are electronic, with no zero-point energy unless they say so. PET-MAD ran with D3 dispersion. The slab is Ru100, with its lowest 50 atoms held, in a cell of 1.59 nm² by 25 Å, with a dipole correction. Its k-mesh is 2×2 shifted for structures and 3×3 shifted for energies, which are extrapolated from a Gaussian smearing of 0.2 eV. Each energy had a search for lower electronic states. rev-vdW-DF2's also tested for a magnet, and the other methods have spin only where it found one. In a bond or a structure the slab's atoms are marked (s) and the layer's (l), and z is from the slab's highest atom under the layer alone. Atoms count as bonded within 1.22 times the sum of their covalent radii plus 0.1 Å, and hollows of different stacking aren't told apart. Wavenumbers are with the slab held still, so by the reduced mass the stretch of a bond to one of its atoms is too low, by up to about half where that atom is much the lighter. The layer is held still too, so the stretch of a heavy atom's bond to one of its light atoms can be several times too low. The layer's copies are spectators, and whatever the equation names is added to them. Every structure has that same count, which stay whole on the slab but are arranged anew, and its energy is taken against the layer alone, as its own search arranged it, which needn't be the lowest way. What is added can squeeze the spectators into the rest of a small cell, which can cost more than on a wide face at this coverage. Only a metal atom that is added, bare or in a complex, may bond to spectators, and not if one of its ligands is their like. Any other bond to one counts as another species, and so as another step. Whether such a layer would form, or last at a process's temperature, isn't tested here.", "the_layer_alone_in_rev-vdW-DF2": {"copies_by_their_bonds": {"C to 1 Ru (×5)": 3}}, "known_errors": ["Against 9 binding energies of H, O and small molecules on Ru, Rh and Ir, derived from measurements, the mean absolute error was 0.33 eV (29% of the mean size) in rev-vdW-DF2, 0.49 (43%) in r²SCAN+rVV10, 0.33 (29%) in optB88-vdW and 0.29 (25%) in RPBE. In rev-vdW-DF2, all of them were too strong. RPBE's error is mostly that of NH₃ and two alkanes, which it binds too weakly or not at all. In rev-vdW-DF2, 7 differences between them of over 0.2 eV (0.61 on average) were 25% off, and 100% had the right sign. So rev-vdW-DF2 missed our pass mark (0.2 eV and 25%, with differences under 50% off and 85% right in sign). Trends between faces are barely tested. No measured case had a halogen, a precursor or a large ligand, or was on Mo or a compound.", "That check is of clean faces. Among spectators only two values were checked, water's binding among O on Ru and CO's barrier to burning among O on Rh (with 0.44 of a layer, against the measured 0.5), and the mean absolute error was 0.18 eV (20% of the mean size) in rev-vdW-DF2, 0.33 (37%) in r²SCAN+rVV10, 0.18 (21%) in optB88-vdW and 0.27 (30%) in RPBE. These are too few for a pass.", "A lower arrangement may exist. A fragment that is no step's reactant has seldom had such a start.", "Of 161 random states and tops on covered faces, a search twice as long from another seed found one lower by over 0.1 eV for 29 (18%), by 1.12 eV at most, and only a higher one for 25. It found one for 1 of the 2 that had none.", "In 14 random cases with no spin in the narrower cells, VASP's r²SCAN+rVV10 gave the saddles' heights over their two ends within 0.008 eV of this program's on average (1.0% of their mean size), and 0.04 eV at worst."], "search": "The learned potential PET-MAD relaxed 73 starts, and then 32 changes to the lowest. Another learned potential relaxed the lowest again. DFT relaxed 3 of the proposed structures.", "reaction": "(CH3)3CNH2(g) → (CH3)3CNH2*", "its_energy_eV": {"covered": {"rev-vdW-DF2": -1.06, "r²SCAN+rVV10": -1.22, "optB88-vdW": -1.16, "RPBE": 0.19, "range": "1.41 eV, 155% of their mean size (0.16 eV without RPBE)", "signs": "differ, but only by RPBE's"}, "clean": {"rev-vdW-DF2": -1.44, "r²SCAN+rVV10": -1.65, "optB88-vdW": -1.48, "RPBE": -0.3}}, "rise_from_the_clean_face_eV": {"rev-vdW-DF2": 0.37, "r²SCAN+rVV10": 0.43, "optB88-vdW": 0.33, "RPBE": 0.5, "range": "0.17 eV, 42% of their mean size (0.10 eV without RPBE)", "signs": "agree"}, "in_rev-vdW-DF2": {"bonded": "N to 1 Ru", "bonded_on_the_clean_face": "N to 1 Ru", "bonds_to_the_slab_Å": {"N14–Ru(s)": [2.26]}, "own_bonds_Å": {"C1–C5": 1.53, "C5–C6": 1.54, "C5–C10": 1.52, "C5–N14": 1.5}, "bader_charge_e": 0.06, "bader_charges_e": {"C1": 0.01, "C5": 0.32, "C6": 0.02, "C10": 0.01, "N14": -0.96}, "work_function_eV": {"the_layer_alone": 3.97, "with_it": 3.5}, "wavenumbers_cm-1": "40 57 61 101 127 186 235 278 288 324 352 398 429 512 563 732 860 906 915 924 981 986 1052 1097 1173 1227 1296 1339 1343 1370 1400 1409 1412 1429 1446 1451 1544 2854 2864 2929 2955 2957 2994 2997 2999 3009 3241 3313", "to_the_nearest_spectators_Å": ["H2–H(l) 2.40", "H4–H(l) 2.51", "H15–H(l) 3.08"], "structure_Å": "C1 0.00 0.00 3.32; H2 0.52 0.25 2.38; H3 0.63 0.31 4.17; H4 -0.11 -1.10 3.35; C5 -1.36 0.70 3.38; C6 -2.09 0.31 4.67; H7 -2.24 -0.78 4.73; H8 -1.51 0.62 5.56; H9 -3.08 0.80 4.72; C10 -1.19 2.21 3.31; H11 -2.17 2.72 3.28; H12 -0.63 2.58 4.18; H13 -0.64 2.51 2.40; N14 -2.19 0.23 2.22; H15 -2.34 -0.79 2.31; H16 -3.13 0.66 2.30; Ru(s) -1.94 0.37 -0.01; H(l) 2.52 1.58 2.48; H(l) 1.26 -3.01 2.48; H(l) -3.77 -3.50 2.54"}, "notes": ["Some of the clean face's values are from a cell of another width."], "run_times": ["a search for a fragment's layers with the learned potential PET-MAD (180 atoms): 3,117 s on 16 vCPUs (AMD EPYC).", "anneals by molecular dynamics, and relaxations with a learned potential, and not DFT (130 atoms): 112 s on one shared H100.", "relaxations with a learned potential, and not DFT, 2 runs (130 to 146 atoms): 1 to 2 s each on one shared H100.", "rev-vdW-DF2 relaxation of a slab in our DFT code, 7 runs (130 to 146 atoms): 353 to 1,292 s each on 16 vCPUs (AMD EPYC, Intel Xeon).", "rev-vdW-DF2 single point on a slab in our DFT code, with a search for lower electronic states, 3 runs (130 to 146 atoms): 96 to 1,685 s each on 16 vCPUs (AMD EPYC, Intel Xeon).", "a search for a fragment's poses with the learned potential PET-MAD (116 atoms): 797 s on 16 vCPUs (AMD EPYC).", "a search for a fragment's poses among spectators with the learned potential PET-MAD (146 atoms): 658 s on 16 vCPUs (Intel Xeon).", "r²SCAN+rVV10 single point on a slab in our DFT code, with a search for lower electronic states, 2 runs (130 to 146 atoms): 404 to 556 s each on 16 vCPUs (AMD EPYC, Intel Xeon).", "optB88-vdW single point on a slab in our DFT code, with a search for lower electronic states, 2 runs (130 to 146 atoms): 99 to 128 s each on 16 vCPUs (AMD EPYC).", "RPBE single point on a slab in our DFT code, with a search for lower electronic states, 2 runs (130 to 146 atoms): 89 to 92 s each on 16 vCPUs (AMD EPYC).", "rev-vdW-DF2 force constants of an adsorbate by finite differences in our DFT code, 3 runs (146 atoms): 1,261 to 3,906 s each on 16 vCPUs (AMD EPYC, Intel Xeon)."]}